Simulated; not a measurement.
{"formula": "TaPt2Zn", "space_group": "P4/mmm", "property": "electric field gradients and quadrupole couplings", "method": {"name": "r²SCAN", "program": "dft", "known_error": "These runs use's own PAW data, which differ from the ground state's."}, "notes": ["The gradients are for atoms at rest. Vzz is the tensor's principal value of largest size. A coupling is the size of eQVzz/h, for the isotope's tabulated quadrupole moment Q (Stone, IAEA, INDC(NDS)-0833, 2021).", "Spin–orbit coupling is left out, which can move the gradients at and beside Ta and Pt. In our tests it moved some heavy elements' by next to nothing, and Bi's in Bi₂Se₃ by over half.", "We haven't compared a gradient at Pt with measurement, so the known error doesn't cover it."], "caution": "Some of these results are doubtful; see the notes after them.", "structure": {"cell": {"a": 2.84, "c": 7.516}, "sites": [["Ta", "1a", 0, 0, 0], ["Pt", "2h", 0.5, 0.5, 0.261], ["Zn", "1b", 0, 0, 0.5]], "relaxed_in": "r²SCAN", "starting_structure": "a calculated one from the Alexandria database"}, "values": {"sites": {"Ta": {"Vzz_1e21_V_per_m2": 1.56, "asymmetry": 0.0, "isotope": "181Ta", "quadrupole_coupling_size_MHz": 120, "highest_NQR_line_MHz": 25.7}, "Pt": {"Vzz_1e21_V_per_m2": 2.2, "asymmetry": 0.0, "Vzz_axis": "along c"}, "Zn": {"Vzz_1e21_V_per_m2": -0.08, "asymmetry": 0.0, "isotope": "67Zn", "quadrupole_coupling_size_MHz": 0.237, "highest_NQR_line_MHz": 0.071}}}, "ground_state": {"method": "r²SCAN", "program": "dft", "energy_above_hull_meV_per_atom": 0, "magnetic_order": "none"}, "notes_on_the_results": {"notes": ["By Löwdin's projections in the DFT code, Pt's d orbitals hold 9.04 electrons, and dxy + dx²−y² − (dxz + dyz)/2 − dz² is −0.03, with z along the axis of Vzz. These counts move charge from anions to cations, so they compare only between sites with like neighbours, and to about 0.03 electron. A positive imbalance makes Vzz more positive, but uneven p orbitals, which aren't counted, often outweigh it.", "The gradient at Pt is what is left of large parts that cancel.", "At Ta and Zn, a coarser mesh of k-points may change the gradient by up to a quarter, or by 0.04 × 10²¹ V/m² where it is small."]}, "run_times": {"this_property": ["r²SCAN single point with electric field gradients (4 atoms, 16,000 k-points): 73 s on 4 vCPUs (Intel Xeon).", "r²SCAN single point with electric field gradients on a coarser k-mesh as a check (4 atoms, 6,400 k-points): 45 s on 4 vCPUs (Intel Xeon).", "r²SCAN single point (4 atoms, 3,468 k-points): 20 s on 4 vCPUs (AMD EPYC).", "Together these used 9.2 vCPU-minutes."]}}